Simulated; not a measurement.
{"formula": "BaCaCoN2", "space_group": "C2/m", "property": "band gap and magnetic moments under pressure", "method": {"name": "r²SCAN, from cells of slightly less and more volume with the shape and atoms relaxed, at 0 K", "program": "dft", "known_error": "In our tests of r²SCAN on nine mostly stiff crystals without moments, the gap's dE/d ln V was on average 1.0 eV from the measured one and its dE/dP 7 meV per GPa, though a soft crystal's error per GPa can be many times that, and those tests say nothing of a magnet's slopes."}, "notes": ["The remaining notes are on the crystal's structure and ground state.", "r²SCAN can choose the wrong magnetic order, or give one to a crystal that really has none."], "caution": "Some of these results are doubtful; see the notes after them.", "structure": {"cell": {"a": 12.261, "b": 4.959, "c": 8.224, "beta": 130.26}, "sites": [["Ba", "4i", 0.0839, 0, 0.3607], ["Ca", "4i", 0.3094, 0, 0.1632], ["Co", "4i", 0.3733, 0, 0.8794], ["N", "4i", 0.1929, 0, 0.7877], ["N", "4i", 0.4878, 0, 0.8111]], "relaxed_in": "r²SCAN", "starting_structure": "a calculated one, made by putting other elements into a structure from the Materials Project or the Crystallography Open Database and relaxing it with the learned potential PET-OMat"}, "values": {"gap_slope_with_pressure_meV_per_GPa": -25.4, "gap_slope_with_log_volume_eV": 1.42, "least_direct_gap_slope_with_log_volume_eV": 0.94, "log_moment_slope_with_log_volume": 0.49, "hydrostatic_bulk_modulus_GPa": 56.0}, "ground_state": {"method": "r²SCAN", "program": "dft", "energy_above_hull_meV_per_atom": 55, "band_gap_eV": 0.39, "magnetic_order": "antiferromagnetic"}, "notes_on_the_results": {"notes": ["With 1% less and more volume (steps of 0.01 in ln V), and the shape and atoms relaxed, in the same magnetic order, the pressure changes by +0.57 and −0.55 GPa, which is a bulk modulus of 56.0 GPa. Each 1% of volume changes a by 0.29%, b by 0.16% and c by 0.43%, and the angles too.", "The r²SCAN gap changes by −14 meV when squeezed and by +14 meV when stretched, so dE/d ln V is 1.42 eV and dE/dP is −25.4 meV per GPa.", "The least direct gap changes by −9 meV when squeezed and by +9 meV when stretched, so its dE/d ln V is 0.94 eV and its dE/dP is −16.8 meV per GPa.", "The integral of the spin density's size, which is 0.48 μB per atom, changes by −0.50% when squeezed and by +0.48% when stretched, so d ln m/d ln V is 0.49.", "A slope of under 1 eV in the volume is within the method's error, so even its sign is unsure.", "The remaining notes are on the crystal's structure and ground state.", "Without a U, the gap in r²SCAN of a compound with moments on an open d shell can be several times too narrow."]}, "run_times": {"this_property": ["r²SCAN relaxation in a fixed cell, 7 runs (10 atoms, 240 k-points, spin-polarised): from 18 s (1 step) to 57 s (5 steps) on 16 vCPUs (AMD EPYC), summing to 4.4 min.", "r²SCAN single point with band energies, 3 runs (10 atoms, 240 k-points, bands at 50 k-points, spin-polarised): 20 to 25 s each on 16 vCPUs (AMD EPYC), summing to 66 s.", "Together these used 87 vCPU-minutes."]}}